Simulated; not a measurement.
{"formula": "La2GeP", "space_group": "Cmcm", "property": "plasma frequency and Fermi velocity", "method": {"name": "r²SCAN+rVV10", "program": "The DFT code and BoltzTraP2 26.3.1", "known_error": "In our tests on 28 metals, its plasma frequencies missed the measured ones by 13% in the median and were mostly too high, most of all in the magnets Fe and FeSn, at 1.7 and 2.6 times the measured."}, "notes": ["BoltzTraP2 interpolated the bands from 440 irreducible k-points. The sums over the Fermi surface are at 300 K, without spin–orbit coupling. The plasma frequency is Drude's, unscreened. All electrons are taken to have one mean free path λ, which isn't calculated. Correlations that make electrons heavier are left out."], "values": {"plasma_frequency_eV": 2.2, "rms_fermi_velocity_1e5_m_per_s": 3.66, "resistivity_times_mean_free_path_1e-16_ohm_m2": 37.7, "lowest_plasma_frequency_eV": 1.75, "highest_plasma_frequency_eV": 2.77, "resistivity_times_mean_free_path_along_best_axis_1e-16_ohm_m2": 23.3, "resistivity_times_mean_free_path_along_worst_axis_1e-16_ohm_m2": 61.6}, "structure": {"cell": {"a": 4.422, "b": 23.893, "c": 4.16}, "sites": [["La", "4c", 0, 0.0676, 0.25], ["La", "4c", 0, 0.311, 0.25], ["Ge", "4c", 0, 0.4638, 0.25], ["P", "4c", 0, 0.188, 0.25]], "relaxed_in": "r²SCAN+rVV10", "starting_structure": "a calculated one from the Alexandria database"}, "ground_state": {"method": "r²SCAN+rVV10", "program": "dft", "energy_above_hull_meV_per_atom": 6, "magnetic_order": "none"}, "notes_on_the_results": {"notes": ["The plasma frequency is 2.77 eV along c, 1.96 along a and 1.75 along b, with a root mean square of 2.20. On their own k-mesh, these sums have 0.38 states per eV and atom at the Fermi level.", "The resistivity times λ is 23.3 × 10⁻¹⁶ Ω m² along c, 49.0 along a and 61.6 along b, with a harmonic mean of 37.7."]}, "run_times": {"this_property": ["r²SCAN+rVV10 single point with band energies, 5 runs (8 atoms, 200 k-points): from 8 s (bands at 80 k-points) to 23 s (bands at 320 k-points) on 16 vCPUs, summing to 88 s.", "BoltzTraP2, band interpolation and Boltzmann transport, 3 runs (8 atoms, 5 bands): from 2 s (80 irreducible k-points) to 5 s (440 irreducible k-points) on 4 vCPUs, summing to 10 s.", "Together these used 24 vCPU-minutes."]}}